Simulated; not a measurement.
{"formula": "Nd2Sn2O7", "space_group": "Fd-3m", "property": "dielectric response", "method": {"name": "r²SCAN perturbation theory, at 0 K", "program": "our DFT code", "known_error": "In our tests against measurements, in r²SCAN, electronic permittivities of main-group and closed-shell compounds were typically 4% too high (65 crystals), and static ones under 20 were 4% off (85, mostly measured at room temperature); in oxides with 4f in the core, three electronic ones were within 7% and four static ones under 30 were 1 to 22% off."}, "notes": ["The indices and the reflectance, at normal incidence, hold well below the gap and above the vibrations, and the polarisability is by Clausius and Mossotti's relation.", "Tensors have x along a and y in the plane of a and b, and a Born tensor is that of the atom at its site's listed position, with a row for each direction of the field. An element's sites are numbered in the structure's order.", "The listed frequencies are harmonic, at Γ and transverse, with each degenerate set given once. Stability away from Γ wasn't calculated.", "The values leave out spin–orbit coupling.", "The remaining notes are on the crystal's structure and ground state.", "Nd is calculated as trivalent, with its 4f electrons held in the core, so their moment and levels are left out. Its PAW file is pslibrary's, regenerated with an added f projector that was set by agreement with VASP.", "The gap in r²SCAN is usually too narrow, but the 4f levels that are left out, above all Pr's and Tb's, can really lie inside a wide gap, and make the real one narrower still.", "The ground state's values with spin–orbit coupling are our DFT code's without it, plus the changes that VASP finds in r²SCAN, since our DFT code can't add it with our PAW files that hold 4f electrons in the core."], "structure": {"origin_choice": 2, "cell": {"a": 10.616}, "sites": [["Nd", "16c", 0, 0, 0], ["Sn", "16d", 0.5, 0.5, 0.5], ["O", "8a", 0.125, 0.125, 0.125], ["O", "48f", 0.4175, 0.125, 0.125]], "relaxed_in": "r²SCAN", "starting_structure": "a calculated one from the Materials Project"}, "values": {"static_permittivity": 17.0, "electronic_permittivity": 4.16, "ionic_permittivity": 12.8, "refractive_index": 2.04, "principal_refractive_indices": [2.039, 2.039, 2.039], "birefringence": 0.0, "reflectance_below_the_gap": 0.117, "electronic_polarisability_Å3_per_formula_unit": 18.3, "static_permittivity_tensor": [[17.0, 0, 0], [0, 17.0, 0], [0, 0, 17.0]], "electronic_permittivity_tensor": [[4.16, 0, 0], [0, 4.16, 0], [0, 0, 4.16]], "born_charges_e": [{"site": "Nd", "mean": 4.07, "tensor": [[4.07, 0.15, 0.15], [0.15, 4.07, 0.15], [0.15, 0.15, 4.07]]}, {"site": "Sn", "mean": 4.19, "tensor": [[4.19, -0.22, -0.22], [-0.22, 4.19, -0.22], [-0.22, -0.22, 4.19]]}, {"site": "O1", "mean": -2.79}, {"site": "O2", "mean": -2.29, "tensor": [[-2.2, 0, 0], [0, -2.33, -0.31], [0, -0.31, -2.33]]}], "infrared_active_frequencies_cm-1": [107, 142, 208, 316, 356, 413, 586], "permittivity_that_each_adds": [2.52, 1.35, 3.67, 0.3, 4.45, 0.01, 0.52], "other_optical_frequencies_cm-1": [64, 100, 159, 190, 251, 253, 277, 285, 309, 346, 390, 417, 456, 489, 516, 545, 661, 708], "highest_polar_longitudinal_frequency_cm-1": 667}, "measured": ["Measured: highest zone-centre phonon 720 cm⁻¹ (Raman)."], "ground_state": {"method": "r²SCAN", "program": "our DFT code", "energy_above_hull_meV_per_atom": 0, "magnetic_order_without_4f_moments": "none"}, "notes_on_the_results": {"notes": ["Of the 12.8 that the ions add to the mean permittivity, 4.45 comes from the vibration at 356 cm⁻¹ (kinetic energy 70% O and 22% Sn), 3.67 from that at 208 cm⁻¹ (61% Sn and 32% O) and 2.52 from that at 107 cm⁻¹ (47% Sn and 44% Nd). The polar vibrations' mean frequency, weighted by what each adds and taken over inverse squares, is 176 cm⁻¹.", "The lowest optical vibration's kinetic energy is 99% Nd, and the highest one's 100% O.", "The structure's symmetry forbids piezoelectricity."]}, "run_times": {"this_property": ["Our DFT code, r²SCAN DFPT Γ-point phonons, permittivity and Born charges with their ground state (22 atoms, 3×3×3 k-mesh, 4×4×4 k-mesh for the field's response in a reduced basis): 4.1 min on 16 vCPUs (AMD EPYC)."]}}